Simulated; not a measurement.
{"formula": "SrNiRu2O8", "space_group": "C2/m", "property": "altermagnetism and spin splitting", "method": {"name": "r²SCAN+U (U = 2.4 eV on Ni)", "program": "dft", "known_error": "Its classing of a given order agreed with a second analysis for all 137 antiferromagnets in our tests, so it is as sure as the calculated order and structure."}, "notes": ["The remaining notes are on the crystal's structure and ground state.", "r²SCAN+U can choose the wrong magnetic order, or give one to a crystal that really has none."], "caution": "The crystal's structure or ground state is in some doubt; see the notes after the results.", "values": {"is_altermagnet": false, "largest_spin_moment_within_a_sphere_μB": 1.58}, "structure": {"cell": {"a": 8.348, "b": 5.755, "c": 7.321, "beta": 94.07}, "sites": [["Sr", "2a", 0, 0, 0], ["Ni", "2c", 0, 0, 0.5], ["Ru", "4i", 0.3792, 0, 0.7126], ["O", "4i", 0.2374, 0, 0.5249], ["O", "4i", 0.2962, 0, 0.9275], ["O", "8j", 0.0051, 0.2391, 0.2926]], "relaxed_in": "r²SCAN+U (U = 2.4 eV on Ni)", "starting_structure": "a calculated one from the Alexandria database"}, "ground_state": {"method": "r²SCAN+U", "program": "dft", "energy_above_hull_meV_per_atom": 102, "magnetic_order": "antiferromagnetic"}, "notes_on_the_results": {"notes": ["In the calculated order, spins are opposed in all of the Ni–Ru pairs at 3.43 Å and in all at 3.46 Å. The real crystal's pattern can be another.", "It isn't an altermagnet, since a translation takes one spin's atoms to the other's, which makes the two spins' bands the same at every k-point. None of the orders that were searched is one.", "The remaining notes are on the crystal's structure and ground state.", "The crystal has moments on Ru, which has no U, and in our tests on such compounds the gap in r²SCAN+U was typically a third of HSE06's.", "The ground state leaves out spin–orbit coupling, which is strong on Ru, and can change or remove the moments, and with them the order and any gap."]}}